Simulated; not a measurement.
{"formula": "Tl2Ag2HfSe4", "space_group": "C2/m", "property": "spin–orbit splittings at the band edges", "method": {"name": "r²SCAN with spin–orbit coupling", "program": "dft", "known_error": "In our tests on 11 semiconductors with no atom heavier than tellurium, r²SCAN's split-off energies were typically 5% under the measured ones (in Carrier and Wei, arXiv:cond-mat/0403409), while its gaps are usually too narrow, and its spin splittings have had only one test against measurement (Sakano et al., arXiv:1205.3005)."}, "notes": ["The bands, and so the gap, were made self-consistent with spin–orbit coupling, with no atom moved.", "The crystal has an inversion, which with time reversal keeps every level twofold, so no band's spins are split.", "Coordinates of k are in the reciprocal axes of the conventional cell.", "The remaining notes are on the crystal's structure and ground state.", "r²SCAN+rVV10 puts Cu's and Ag's filled d levels too high, so such a compound's gap is typically 0.6 to 1.1 eV too narrow, and can close."], "values": {"r²SCAN_gap_without_the_coupling_eV": 0.79, "r²SCAN_gap_with_the_coupling_eV": 0.73, "valence_top_at": "zone-boundary point k = (1, 0, 0)", "conduction_bottom_at": "zone-boundary point k = (0, 0, 0.5)", "valence_spin_splitting_meV": 0, "valence_spin_splitting_coefficient_α_eV_Å": 0, "conduction_spin_splitting_meV": 0, "conduction_spin_splitting_coefficient_α_eV_Å": 0}, "structure": {"cell": {"a": 15.332, "b": 3.984, "c": 7.837, "beta": 111.56}, "sites": [["Tl", "4i", 0.1404, 0, 0.5806], ["Ag", "4i", 0.319, 0, 0.0352], ["Hf", "2a", 0, 0, 0], ["Se", "4i", 0.1876, 0, 0.2025], ["Se", "4i", 0.4963, 0, 0.2341]], "relaxed_in": "r²SCAN+rVV10", "starting_structure": "a calculated one from the Alexandria database"}, "ground_state": {"method": "r²SCAN+rVV10", "program": "dft", "energy_above_hull_meV_per_atom": 22, "magnetic_order": "none"}, "notes_on_the_results": {"notes": ["Without the coupling, neither edge is a threefold level that lies clear of the other bands, so no split-off energy is given."]}, "run_times": {"this_property": ["r²SCAN single point, 2 runs (9 atoms): 12 s (48 k-points) and 25 s (200 k-points) on 4 vCPUs (Intel Xeon).", "r²SCAN single point with band energies (9 atoms, 108 k-points, bands at 178 k-points): 19 s on 16 vCPUs (Intel Xeon).", "r²SCAN single point with band energies (9 atoms, 108 k-points, bands at 35 k-points): 30 s on 4 vCPUs (Intel Xeon).", "r²SCAN+SOC single point with band energies (9 atoms, 80 k-points, with a search for the band edges over many further k-points): 22 s on 16 vCPUs (Intel Xeon).", "Together these used 15 vCPU-minutes."]}}